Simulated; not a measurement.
{"formula": "MgZn7Se8", "space_group": "F-43m", "property": "point defect", "of": {"defect": "La on Mg's site"}, "method": {"name": "DD-RSH-CAM supercell at one k-point, with the atoms relaxed from where r²SCAN left them after a search in PBEsol, and corrected for its size, with r²SCAN's changes of energy in a larger supercell of 128 atoms", "program": "VASP 6.6.1, with our DFT code for the band gap and the permittivities, and pydefect 0.10.1 for the correction", "known_error": "Seventeen donors' levels were 0.19 eV from measured ones on average, but the six deeper than 0.1 eV were 0.4 off and the worst 1.7; those tests had no larger supercell and no relaxation in the hybrid. This method failed a later check on impurities of many sorts, though it would have passed without the cases in Ge. It missed 6 of 24 measured levels, and we allowed at most a fifth. With each missed one put at a band edge, it was off by 19% of the gap on average, and a guess of mid-gap by 28%. That leaves out 82 more, which it hadn't settled or hadn't been run for. Of the 17 in hosts other than Ge it missed 3, and was off by 14%, against that guess's 25%."}, "notes": ["Charges from +1 to −1 were calculated, in a supercell of 64 atoms whose images lie 11.4 Å apart. There, at one mean-value k-point, away from Γ, VASP relaxed eleven defect structures with PBEsol, and then, with r²SCAN, the best at each charge that the defect held. A relaxation stops, often at its first step in the second functional, once it is predicted to gain under 4 meV more in the first or 8 meV in the second, and that gain is counted. One that runs out of steps may have up to 50 meV left. The size correction (after Kumagai and Oba) uses a static permittivity of 9.1.", "VASP then relaxed the perfect cell and three of the defect's structures in DD-RSH-CAM, on the same lattice. The perfect cell's atoms moved by up to 0.01 Å, which gained 0.02 eV, and the defect's structures were given the same moves beforehand. The valence-band top is the perfect cell's highest level, moved by r²SCAN's step from its k-point to the true top, and the gap of 3.2 eV is DD-RSH-CAM's by our DFT code. DD-RSH-CAM's share of exact exchange falls from 100% at short range to 16% at long range, which is the inverse of the crystal's electronic permittivity, and is half way between at 0.4 Å.", "Only the nearest neighbours are listed, so longer bonds may be left out.", "A shallow level's depth isn't the hybrid's own, since the model takes its mass and permittivity from the study in r²SCAN.", "The remaining notes are on the crystal's structure and ground state.", "The gap in r²SCAN is typically 20 to 30% too narrow, by our tests."], "structure": {"cell": {"a": 11.402}, "sites": [["Mg", "4a", 0, 0, 0], ["Zn", "4b", 0.5, 0.5, 0.5], ["Zn", "24g", 0, 0.25, 0.25], ["Se", "16e", 0.128, 0.128, 0.128], ["Se", "16e", 0.6251, 0.6251, 0.6251]], "relaxed_in": "r²SCAN", "starting_structure": "an ordered model of a disordered alloy, made by putting other elements into a structure from the Materials Project or the Crystallography Open Database and relaxing it with the learned potential PET-OMat"}, "values": {"host_band_gap_eV": 3.17, "stable_charges": [1, 0], "transition_levels": [{"charges": "+1/0", "above_valence_band_eV": 3.14, "below_conduction_band_eV": 0.02, "kind": "shallow donor"}]}, "ground_state": {"method": "r²SCAN", "program": "our DFT code", "energy_above_hull_meV_per_atom": 9, "magnetic_order": "none"}, "notes_on_the_results": {"notes": ["With r²SCAN, VASP also relaxed the states that are stable or nearly so in a larger supercell, of 128 atoms whose images lie 16.1 Å apart, and corrected them likewise. That changed their energies by +0.08 eV at +1. DD-RSH-CAM wasn't run in that cell, and its energies at those charges are given the same changes.", "As the Fermi level rises through the gap, the defect's charge goes from +1 to 0. (+1/0) is shallow: no deeper state of its electron was found, and a hydrogen-like model with a calculated band mass of 0.14 free-electron masses binds it by roughly 0.024 eV. No negative state was found to be stable in the gap (though the crossing (+1/−1) lies only 0.23 eV inside the conduction band).", "Counting from the valence-band top, the study from r²SCAN's energies, in HSE06's gap of 2.5 eV, has (+1/0) shallow, about 0.024 eV from the conduction-band bottom by a hydrogen-like model.", "At a charge of +1, it has 4 Se at 2.79 Å, where Mg had 4 Se at 2.51 Å.", "At a charge of −1 it can rearrange, but the best such structure that was found misses being stable by 0.49 eV where it comes nearest: it has 4 Se at 2.79 to 2.91 Å and 2 Zn at 3.08 to 3.36 Å, where Mg had 4 Se at 2.51 Å, and one Zn atom has moved 1.2 Å towards the defect's site.", "The defect's own relaxation in DD-RSH-CAM gained 0.36 eV at +1, 0.43 eV at 0 and 0.21 eV at −1.", "Where La has a partly filled d or f shell, its levels are less sure, since its starting structures and spins come from semilocal functionals, and a hybrid too can misplace such a shell. At a charge of −1 the extra electrons spread widely from each of the search's usual starting structures that settled in PBEsol, whose conduction band lies too low. So three distorted starting structures were relaxed again at a k-point where that band lies 0.82 eV higher. The lowest structure that kept those electrons localised was relaxed in r²SCAN at the usual k-point, and kept them there too.", "The functionals r²SCAN, HSE06 and DD-RSH-CAM agree that this defect can turn positive (a donor level), and that it is stable at a charge of +1 and 0. A level counts here however deep it is, and needn't dope the crystal. The one level that can be compared is (+1/0): r²SCAN, HSE06 and DD-RSH-CAM make it shallow by the same hydrogen-like model, and differ by under 1% of the gap. These results aren't independent: each hybrid starts from r²SCAN's structures and spins and tries no other charge, and r²SCAN takes HSE06's band edges.", "Across a series of dopants on Mg's site in this crystal, r²SCAN and HSE06 agree on the trend of the levels that both give as values. Among 6 dopants, 12 pairs of those levels have the same charges and lie at least 5% of the gap apart in some functional, and both put 12 of these pairs in the same order. That leaves out any level that one of them doesn't settle, on which they may agree less. On whether a dopant can turn positive, negative, both or neither anywhere in the gap, they agree for 6 of the 6 whose stable charges both give. DD-RSH-CAM has too few of those levels to be compared."]}, "run_times": {"this_property": ["Our DFT code, r²SCAN DFPT permittivity and Born charges with their ground state (16 atoms, 4×4×4 k-mesh, further k-points of its own for the field's response): 29 s on 16 vCPUs (AMD EPYC).", "Our DFT code, RPA@r²SCAN dielectric matrix at one q-point with its ground state (16 atoms, 1 k-point, 1,546 empty bands, 150 eV screening cutoff): 25 s on 16 vCPUs (AMD EPYC).", "Our DFT code, DD-RSH-CAM single point (16 atoms, 3×3×3 k-mesh): 38 s on 16 vCPUs (AMD EPYC).", "Our DFT code, DD-RSH-CAM's screened stand-in single point with band energies (16 atoms, 3×3×3 k-mesh, bands at 1 k-point): 72 s on 16 vCPUs (AMD EPYC).", "Our DFT code, r²SCAN single point (16 atoms, 3×3×3 k-mesh): 11 s on 4 vCPUs (AMD EPYC).", "Our DFT code, HSE06 single point with band energies (16 atoms, 3×3×3 k-mesh, bands at 1 k-point): 47 s on 16 vCPUs (AMD EPYC).", "Our DFT code, r²SCAN single point with band energies (16 atoms, 4×4×4 k-mesh, bands at 4 k-points): 15 s on 4 vCPUs (AMD EPYC).", "Our DFT code, r²SCAN DFPT Γ-point phonons, permittivity and Born charges with their ground state (16 atoms, 4×4×4 k-mesh, further k-points of its own for the field's response): 81 s on 16 vCPUs (AMD EPYC).", "pydefect, finite-size charge corrections, 15 runs: 1 to 3 s each on 4 vCPUs, summing to 31 s.", "Its runs, timed or not, include those on the perfect crystal, and the semilocal search for the defect's structures."]}}